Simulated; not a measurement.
{"formula": "CaAl2O4", "space_group": "P2_1", "property": "refractive index and optical absorption", "method": {"name": "r²SCAN by independent particles, moved to HSE06's gap, without excitons, local fields, phonons or spin–orbit coupling", "program": "dft", "known_error": "In our tests on 54 crystals with direct gaps over 1.2 eV, it missed the refractive index measured below the gap by 3% on average, while Abbe numbers were about a quarter too high, and absorption near the edge was often only half the measured."}, "notes": ["The onsets share the error of HSE06's gap. In our tests on 19 crystals other than halides to which it gave over 6 eV, HSE06 missed the measured gap, mostly an edge of absorption, by 0.65 eV on average, and was usually too narrow.", "The remaining notes are on the crystal's structure and ground state.", "The gap in r²SCAN is typically 20 to 30% too narrow, by our tests."], "caution": "The crystal's structure or ground state is in some doubt; see the notes after the results.", "structure": {"cell": {"a": 5.072, "b": 8.63, "c": 8.19, "beta": 94.89}, "sites": [["Ca", "2a", 0.2027, 0, 0.0306], ["Ca", "2a", 0.2625, 0.0062, 0.4693], ["Al", "2a", 0.1997, 0.6792, 0.3208], ["Al", "2a", 0.2105, 0.683, 0.7125], ["Al", "2a", 0.2857, 0.343, 0.8149], ["Al", "2a", 0.2817, 0.3528, 0.2034], ["O", "2a", 0.0591, 0.8145, 0.8369], ["O", "2a", 0.08, 0.4966, 0.7399], ["O", "2a", 0.0911, 0.1743, 0.8142], ["O", "2a", 0.0943, 0.7347, 0.5117], ["O", "2a", 0.3624, 0.5008, 0.3451], ["O", "2a", 0.3806, 0.4105, 0.0135], ["O", "2a", 0.4155, 0.8289, 0.2747], ["O", "2a", 0.4406, 0.1765, 0.2632]], "relaxed_in": "r²SCAN", "starting_structure": "a guess, made by putting other elements into another crystal's structure, and relaxing or resizing it with learned potentials"}, "values": {"refractive_index_at_long_wavelengths": 1.63, "electronic_permittivity": 2.66, "refractive_index_at_589_nm": 1.65, "refractive_index_at_589_nm_by_polarisation": {"at 23° from c": 1.64, "along b": 1.65, "at 28° from a": 1.65}, "birefringence_at_long_wavelengths": 0.013, "birefringence_at_589_nm": 0.013, "abbe_number": 60, "onset_of_direct_absorption_at_1_per_μm_eV": 6.58, "onset_above_band_gap_eV": 0.57, "onset_of_direct_absorption_at_10_per_μm_eV": 7.25, "direct_absorption_at_589_nm_per_μm": 0, "efficiency_of_an_ideal_solar_cell_0.5_μm_thick_by_direct_absorption_percent": 0.0}, "measured": ["Measured on CaAl2O4 (P21/c): refractive index 1.643 (at 589 nm, single value).", "Measured on CaAl2O4 (P21/c): refractive index 1.643 (at 589 nm).", "Measured on CaAl2O4 (P21/c): size of the birefringence 0.02 (single crystal, at 589 nm)."], "ground_state": {"method": "r²SCAN", "program": "dft", "energy_above_hull_meV_per_atom": 15, "magnetic_order": "none"}, "notes_on_the_results": {"notes": ["Every transition is moved up by 1.03 eV, which makes the least direct gap 6.12 eV, as in HSE06. The band gap in HSE06 is 6.01 eV, and without phonons nothing is absorbed between the two.", "The transition across r²SCAN's least direct gap, at Γ, is weak: its Kane energy 2|p|²/m is 0.37 eV, as a mean over polarisations. That is summed over the 2 transitions within about 0.03 eV of the lowest. The first transition at that point whose mean Kane energy is 1 eV or more lies 0.46 eV higher.", "Direct absorption that is under 1 per μm, but can still matter in a thick piece, begins at the least direct gap of 6.12 eV.", "Some polarisation reaches 1 per μm at 6.29 eV, and at 6.64 eV all of them do, a spread of 0.34 eV. The first polarisation lies at 24° from a and the last along b, 90° apart.", "Up to 13 eV, the mean ε₂, smoothed, has a peak of 3.2 at 9.4 eV.", "The remaining notes are on the crystal's structure and ground state.", "The crystal lies 15 meV per atom above another structure of this formula, one from the Materials Project in space group P2_1/m."]}, "run_times": {"this_property": ["HSE06 single point with band energies (28 atoms, 16 k-points, bands at 4 k-points): 29 s on 16 vCPUs (AMD EPYC).", "r²SCAN single point with independent-particle optics, 2 runs (28 atoms, 54 k-points): 21 s (1 k-point for the optics, 71 empty bands) and 5.1 min (99 empty bands) on 16 vCPUs (AMD EPYC).", "Together these used 95 vCPU-minutes."]}}